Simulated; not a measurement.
{"formula": "SrLa3Pt", "space_group": "P2_1/m", "property": "orbital make-up of the electronic states", "method": {"name": "r²SCAN, with Löwdin's projections of the states", "program": "our DFT code", "known_error": "In our tests on 61 crystals, our DFT code and VASP agreed within 0.05 eV on a centre and 1 point on a share nine times in ten, but another choice of orbitals often changes a share by 10 to 60% of itself, and typically moves a centre by 0.1 eV, or by 0.3 for an early metal's d and 0.7 for a metal's p."}, "notes": ["Our DFT code projects the states on free atoms' orbitals, made orthogonal by Löwdin's method, and our own script averages over energy, so counts and shares are approximate.", "The values leave out spin–orbit coupling."], "caution": "The crystal's structure or ground state is in some doubt; see the notes after the results.", "structure": {"cell": {"a": 6.522, "b": 7.53, "c": 7.748, "beta": 96.54}, "sites": [["Sr", "2e", 0.0265, 0.25, 0.0974], ["La", "2e", 0.9119, 0.25, 0.5755], ["La", "4f", 0.4552, 0.0037, 0.7388], ["Pt", "2e", 0.3277, 0.25, 0.459]], "relaxed_in": "r²SCAN", "starting_structure": "a calculated one from the Alexandria database"}, "values": {"filled_shells": null, "shares_at_the_fermi_level_percent": null}, "ground_state": {"method": "r²SCAN", "program": "our DFT code", "energy_above_hull_meV_per_atom": 86, "magnetic_order": "ferromagnetic", "kind_of_order_is_decided_in_this_method": false}, "notes_on_the_results": {"notes": ["A run for this analysis departs from the ground state's: a moment differs by 0.21 μB. So one of the two isn't converged, or they are in different states. For that reason its figures, which follow, don't count as the crystal's values. Filled states per atom, of the shells that this analysis covers, with their centre, and in brackets their mean energies around the 10% and the 90% mark: La 5d, 2.3 electrons at −1.25 eV (−3.82 to −0.17); La 4f, 0.1 electrons at −1.92 eV (−3.87 to −0.13); Pt 5d, 8.8 electrons at −3.72 eV (−4.00 to −3.53). Energies are from the Fermi level, and states are counted down to −12 eV, or −17 for La 5d. A shell may have gaps between its marks, and a little weight in a distant band can pull either one far out. The d shell of La is wide enough to take in part of its neighbours' states, so its count can be too high. The f shell of La is empty in the free atom, so what is counted in it is mixed in from other states, and depends much on the projection.", "A run for this analysis departs from the ground state's: a moment differs by 0.21 μB. So one of the two isn't converged, or they are in different states. For that reason its figures, which follow, don't count as the crystal's values. States at the Fermi level, per eV and per atom of each element: Sr 4d 0.638, La 5d 0.969, La 4f 0.082 and Pt 5d 0.108. So the states there are 14% Sr 4d, 64% La 5d, 5% La 4f, 2% Pt 5d and 15% in other orbitals. The d shells of Sr and La are wide enough to take in part of their neighbours' states, so their shares can be too high. The f shell of La is empty in the free atom, so its share depends much on the projection. All the states, of both spins, per eV and atom: 0.914 at the Fermi level. Below it they average 1.272 over 0.3 eV and 0.998 over 1.5 eV, and above it 1.062 and 1.636. Within 1.5 eV of the Fermi level, and averaged over about 0.1 eV, that density is highest (2.39) at the upper end of that range. It is lowest (0.45) at the lower end of that range.", "The remaining notes are on the crystal's structure and ground state.", "The magnetic order is undecided, since a rougher run with opposed spins, which are slight within the atomic spheres, ended near or below parallel spins and wasn't followed up. DFT often gives a metal weak moments that the real one lacks, so this one's may not be real."]}, "run_times": {"this_property": ["Our DFT code, r²SCAN single point with density of states, 4 runs (10 atoms, 810-point k-mesh for the density of states, spin-polarised): from 3.7 min (150 k-points) to 6.7 min (441 k-points) on 16 vCPUs (AMD EPYC), summing to 20 min.", "Of these, the runs added for the analysis of the shells (methods run: r²SCAN) used 2.8 vCPU-hours.", "Of these, the runs added for the analysis of the Fermi level (methods run: r²SCAN) used 2.6 vCPU-hours.", "A calculation may also rest on runs that weren't added for it."]}}